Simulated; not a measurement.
{"formula": "ZnAl4O7", "space_group": "C2/c", "property": "refractive index and optical absorption", "method": {"name": "r²SCAN by independent particles, moved to HSE06's gap, without excitons, local fields, phonons or spin–orbit coupling", "program": "dft", "known_error": "In our tests on 54 crystals with direct gaps over 1.2 eV, it missed the refractive index measured below the gap by 3% on average, while Abbe numbers were about a quarter too high, and absorption near the edge was often only half the measured."}, "notes": ["The remaining notes are on the crystal's structure and ground state.", "The gap in r²SCAN is typically 20 to 30% too narrow, by our tests."], "structure": {"cell": {"a": 12.597, "b": 8.923, "c": 5.134, "beta": 109.3}, "sites": [["Zn", "4e", 0, 0.18, 0.25], ["Al", "8f", 0.1127, 0.4368, 0.6646], ["Al", "8f", 0.1564, 0.087, 0.8236], ["O", "4e", 0, 0.4706, 0.25], ["O", "8f", 0.108, 0.2434, 0.61], ["O", "8f", 0.1091, 0.0705, 0.1068], ["O", "8f", 0.1957, 0.4419, 0.0324]], "relaxed_in": "r²SCAN", "starting_structure": "a guess, made by putting other elements into another crystal's structure, and relaxing or resizing it with learned potentials"}, "values": {"refractive_index_at_long_wavelengths": 1.64, "electronic_permittivity": 2.68, "refractive_index_at_589_nm": 1.65, "refractive_index_at_589_nm_by_polarisation": {"at 22° from a": 1.64, "along b": 1.64, "at 41° from c": 1.67}, "birefringence_at_long_wavelengths": 0.024, "birefringence_at_589_nm": 0.025, "abbe_number": 65, "onset_of_direct_absorption_at_1_per_μm_eV": 5.95, "onset_above_band_gap_eV": 0.1, "onset_of_direct_absorption_at_10_per_μm_eV": 7.11, "direct_absorption_at_589_nm_per_μm": 0, "efficiency_of_an_ideal_solar_cell_0.5_μm_thick_by_direct_absorption_percent": 0.0}, "ground_state": {"method": "r²SCAN", "program": "dft", "energy_above_hull_meV_per_atom": 88, "magnetic_order": "none"}, "notes_on_the_results": {"notes": ["Every transition is moved up by 1.13 eV, which makes the least direct gap 5.85 eV, as in HSE06. That is also its band gap.", "The transition across r²SCAN's least direct gap, at Γ, is allowed: its Kane energy 2|p|²/m is 1.42 eV, as a mean over polarisations. That is summed over the 2 transitions within about 0.03 eV of the lowest.", "Some polarisation reaches 1 per μm at 5.87 eV, and at 6.50 eV all of them do, a spread of 0.62 eV. The first polarisation lies at 43° from a and the last at 21° from c, 87° apart.", "Up to 13 eV, the mean ε₂, smoothed, has a peak of 3.2 at 11.8 eV.", "The onsets share the error of HSE06's gap. In our tests on crystals other than halides to which it gave 4 to 6 eV, HSE06 missed 14 measured band gaps by 0.4 eV on average, nearly always too narrow, and 28 edges of absorption by as much, either way."]}, "run_times": {"this_property": ["HSE06 single point with band energies (24 atoms, 30 k-points, bands at 2 k-points): 23 s on 16 vCPUs (AMD EPYC).", "r²SCAN single point with independent-particle optics, 2 runs (24 atoms, 72 k-points): 24 s (1 k-point for the optics, 42 empty bands) and 6.5 min (64 empty bands) on 4 vCPUs (AMD EPYC).", "Together these used 34 vCPU-minutes."]}}